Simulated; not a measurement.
{"film": "amorphous Al₃O₃N", "guest": "Rb", "charge": "+1", "method": "Plane-wave PAW DFT in our DFT code, at Γ, in fixed periodic cells with one added atom of the guest. Many starts were proposed by a learned potential, and r²SCAN found every structure here, with a cutoff of 330 eV, coarse grids and a held total spin. Energies are single points at those structures, with a free spin and the program's search for lower electronic states, in r²SCAN, r²SCAN+rVV10 and PBEsol at 570 eV, and in HSE06 and DD-PBE0 at 510 eV. (The cutoffs are smooth, and the program's warnings quote their upper ends, 10% higher.) Another method may prefer another site, spin or path than r²SCAN's. DD-PBE0 is PBE0 with 1/ε∞ of exact exchange, here 0.31. A full shell with a wide gap was tested for a magnetic state only in r²SCAN. There is no spin–orbit coupling, and no thermal or zero-point term. A cell's highest filled and lowest empty Kohn–Sham levels are given where they lie at the guest, shifted for its images, which can put them outside the gap.", "cells": "The film is modelled by 6 periodic cells, with no surface, which were chosen from 12 for a low energy and a wide gap. First the learned potential PET-MAD-S 1.6 quenched them from the melt at a median rate of about 60 K/ps, with springs to keep hot anions from pairing. r²SCAN, in an earlier build of our DFT code, then aged each by keeping whichever of over 100 local disturbances lowered it, and r²SCAN+rVV10 relaxed it to zero stress. This record uses 2 of them.", "check_against_measurements": "This film and charge haven't been checked. In the method's main check, which it missed, singly charged ions' barriers in SiO₂ and As₂Se₃ were about a quarter too low. Six looser comparisons were from 56% too low to 31% too high, and four disputed or doubtful measurements were missed by factors of 2 to 9.", "known_errors": "Cells' barriers scatter by a median 21% of their mean. A missed chain leaves a barrier too high, and a missed site too low. Searched twice as hard from another seed, 11 barriers under 2.8 eV moved by a mean of 7% (37% at worst). Higher ones are usually too high: 11 moved by a mean of 12% (39% at worst), mostly downwards. The RPA, at r²SCAN's structures, differed from 113 full shells' barriers by a mean of 4%, and VASP's r²SCAN from 14 barriers by 1%. In cells four times as large, 9 barriers at charge +1 moved by a mean of 1.4%, and 3 other saddles weren't found again. Real films have rarer and deeper traps, and other defects, than a few small cells do.", "film_alone": {"atoms_in_a_cell": {"Al": 48, "N": 16, "O": 48}, "density_g_per_cm3": 3.19, "r²SCAN_permittivity_at_Γ_as_a_median_of_three_cells": {"static": 8.93, "optical": 3.19}, "gap_at_Γ_eV": {"r²SCAN": 3.8, "r²SCAN+rVV10": 3.74, "PBEsol": 3.14, "HSE06": 4.7, "DD-PBE0": 5.99}}, "definitions": "A cell's barrier is the highest top on the lowest chain of hops found that takes the guest from its lowest site to a site at least 10 Å away, and counts from the lowest site. The search, in r²SCAN, pulled the guest from the low sites in many directions, ran elastic bands between some of them, converged the saddles that mattered, and relaxed to both sides of each. The other methods were run only at the first site and r²SCAN's one or two highest tops, so they can miss their own highest. It's that atom's own barrier, with no field and no other defect. The charge is the whole cell's, and the barrier has no correction for its images. The film's strain energy is that of its atoms as they stand, with the guest taken away, over the untouched film. Its lasting change compares the last site with the first, each emptied and relaxed. Two of the film's atoms count as bonded up to 0.33 Å over their covalent radii's sum, unless both are Si, Ge, B or P and they share two or more N, O or C neighbours. A bond is listed as broken or made only if their distance also changes by over 0.5 Å, and a metal's contacts with metals, Si or Ge aren't listed.", "this_charge's_mean_energy_over_the_stablest_at_mid-gap_eV": {"r²SCAN": 0.0, "HSE06": 0.0}, "mean_barrier_eV": {"r²SCAN": 4.95, "r²SCAN+rVV10": 4.93, "PBEsol": 4.43, "HSE06": 4.9, "DD-PBE0": 4.99}, "methods_spread_percent_of_r²SCAN's": 11, "methods_agree_on_the_cells'_order": true, "rates": {"about": "log₁₀ of the rate a second of such a move, from each method's mean barrier, with an assumed prefactor of 10¹³ a second, no field, and the film and the charge unchanged. An error of 0.2 eV is 1.5 powers of ten at 400 °C.", "100 °C": {"r²SCAN": -53.9, "r²SCAN+rVV10": -53.6, "PBEsol": -46.8, "HSE06": -53.2, "DD-PBE0": -54.4, "r²SCAN's_slowest_and_fastest_cells": [-64.3, -43.4]}, "400 °C": {"r²SCAN": -24.1, "r²SCAN+rVV10": -23.9, "PBEsol": -20.2, "HSE06": -23.7, "DD-PBE0": -24.4, "r²SCAN's_slowest_and_fastest_cells": [-29.9, -18.3]}}, "by_cell": {"cell 1": {"search": "8 paths that a learned potential proposed, 977 pulls and 59 bands met 170 sites and 40 converged saddles, in 33,603 force calls, of which the last 9,201 gained little or nothing. It had gone on from a lower site that was found after it first ended.", "barrier_eV": {"r²SCAN+rVV10": 5.67, "PBEsol": 4.96, "HSE06": 5.68, "DD-PBE0": 5.81}, "r²SCAN": {"lowest_site": {"film's_bonds_changed": {"broken": {"Al–O": 11, "Al–N": 7}, "made": {"Al–O": 12, "Al–N": 5}}, "neighbours_Å": "N 2.84, O 2.85, Al 2.85, N 2.92, N 2.97, O 2.99, O 2.99, O 3.03, O 3.07, Al 3.12, O 3.36", "guest's_Bader_charge_e": 0.81, "cell's_moment_μB": 0, "highest_filled_level": {"over_the_film's_valence_edge_eV": -0.08, "share_on_the_guest": 0.02}, "film's_strain_energy_eV": 1.51, "atoms_within_3.6_Å_of_the_guest_xyz": "N -2.60 0.54 -1.00; O 1.24 -2.06 1.55; Al 1.20 -0.31 2.57; N 2.50 1.19 -0.93; N -1.57 -2.47 -0.49; O -0.10 2.07 -2.16; O -0.55 -0.66 2.87; O 0.99 -0.48 -2.83; O 1.09 1.49 2.46; Al 1.55 1.18 -2.43; Al -2.46 -1.36 -1.58; Al -2.76 1.68 0.53; O 2.88 -1.61 -0.63; O 2.91 -0.23 1.70; Al 3.40 0.05 0.06; Al -1.93 1.72 -2.26; O -3.08 0.37 1.75; N -1.57 3.12 0.85"}, "highest_top": {"distance_from_the_lowest_site_Å": 2.6, "film's_bonds_changed_since_then": {"broken": {"Al–O": 11, "Al–N": 3}, "made": {"Al–O": 9, "Al–N": 5}}, "neighbours_Å": "O 2.49, O 2.51, N 2.64, O 2.66, N 2.69, Al 2.72, O 2.82, O 3.18", "guest's_Bader_charge_e": 0.74, "cell's_moment_μB": 0, "film's_strain_energy_eV": 5.04, "atoms_within_3.6_Å_of_the_guest_xyz": "O 0.56 1.90 -1.50; O 0.28 -1.48 2.01; N -2.37 1.09 -0.44; O -1.69 -2.02 0.36; N 1.61 -0.76 -2.02; Al -0.01 -2.63 0.70; O 2.68 0.86 -0.04; Al 2.04 0.94 -1.75; O 1.86 -2.39 0.36; Al -1.30 2.40 -1.40; Al -0.53 -0.28 3.03; Al 2.31 1.18 1.70; Al -2.37 1.52 1.47; O 1.35 2.60 1.25; Al -3.12 -0.70 -0.69; N -2.28 -0.05 2.43; Al 1.01 3.19 -0.38; O 0.77 1.04 3.11; Al 2.53 -2.08 -1.31; O -1.01 0.01 -3.41"}, "hops": [{"top_eV": 4.09, "top_is": "the highest point of a pull or a band, as no saddle converged", "neighbours_at_the_top_Å": "O 2.33, O 2.40, Al 2.54, O 2.66, O 2.85, O 2.90, O 2.93, N 3.09", "next_site_eV": 0.04, "neighbours_there_Å": "O 2.63, N 2.81, N 2.84, O 2.84, O 2.99, Al 3.03, N 3.11", "guest_moves_Å": 0.1, "film's_largest_move_Å": 1.6, "lesser_sites_passed": 2}, {"neighbours_at_the_top_Å": "O 2.49, O 2.51, N 2.64, O 2.66, N 2.69, Al 2.72, O 2.82, O 3.18", "next_site_eV": 2.84, "neighbours_there_Å": "N 2.66, O 2.69, O 2.80, O 2.80, Al 2.84, Al 2.91, O 2.96, O 2.99, O 3.06, O 3.06, N 3.09, N 3.14, Al 3.25", "guest_moves_Å": 2.9, "film's_largest_move_Å": 2.8, "lesser_sites_passed": 3}, {"top_eV": 4.84, "neighbours_at_the_top_Å": "O 2.39, O 2.56, N 2.66, O 2.66, Al 2.79, N 2.85, Al 2.87, O 3.00, O 3.00, O 3.05", "next_site_eV": 4.19, "neighbours_there_Å": "O 2.42, O 2.48, O 2.67, O 2.75, N 2.81, Al 2.87, O 2.90, O 3.10, N 3.32", "guest_moves_Å": 3.0, "film's_largest_move_Å": 1.6, "lesser_sites_passed": 2}, {"top_eV": 4.9, "neighbours_at_the_top_Å": "O 2.42, O 2.45, O 2.66, O 2.82, O 2.84, N 3.00, O 3.13, O 3.17, O 3.20", "next_site_eV": 1.4, "neighbours_there_Å": "O 2.46, O 2.62, O 2.77, Al 2.79, O 2.79, O 2.84, O 2.84, O 2.87, N 2.99, O 3.04, N 3.36", "guest_moves_Å": 0.7, "film's_largest_move_Å": 2.2, "lesser_sites_passed": 2}, {"top_eV": 3.98, "neighbours_at_the_top_Å": "O 2.37, O 2.38, O 2.47, O 2.75, O 2.76, Al 2.81, O 2.97, O 3.15, O 3.36, Al 3.47", "next_site_eV": 1.73, "neighbours_there_Å": "O 2.49, O 2.52, O 2.56, O 2.58, O 2.63, O 2.73, O 2.73, O 2.84, O 2.93, O 3.21", "guest_moves_Å": 5.8, "film's_largest_move_Å": 0.5, "lesser_sites_passed": 1}, {"top_eV": 5.19, "neighbours_at_the_top_Å": "O 2.38, O 2.50, O 2.64, O 2.67, O 2.72, O 2.76, O 2.89, O 2.96, O 2.97, O 3.06", "next_site_eV": 4.1, "neighbours_there_Å": "O 2.47, N 2.60, O 2.67, O 2.76, O 2.77, O 2.95, N 2.95, N 3.35", "guest_moves_Å": 4.4, "film's_largest_move_Å": 1.9, "lesser_sites_passed": 3}], "film's_bonds_changed_at_the_end": {"broken": {"Al–O": 17, "Al–N": 5}, "made": {"Al–O": 16, "Al–N": 7}}, "lasting_change_in_the_film_eV": 2.55}}, "cell 2": {"search": "9 paths that a learned potential proposed, 752 pulls and 35 bands met 154 sites and 50 converged saddles, in 26,079 force calls, of which the last 4,882 gained little or nothing. It had gone on from a lower site that was found after it first ended.", "barrier_eV": {"r²SCAN": 4.17, "r²SCAN+rVV10": 4.19, "PBEsol": 3.9, "HSE06": 4.11, "DD-PBE0": 4.17}, "r²SCAN": {"lowest_site": {"film's_bonds_changed": {"broken": {"Al–N": 1, "Al–O": 1}, "made": {"Al–O": 4, "Al–N": 1}}, "neighbours_Å": "O 2.64, O 2.71, O 2.75, O 2.76, N 2.78, O 2.89, O 2.95, Al 2.95, Al 2.99, O 3.02, O 3.02, O 3.22", "guest's_Bader_charge_e": 0.79, "cell's_moment_μB": 0, "film's_strain_energy_eV": 1.13, "atoms_within_3.6_Å_of_the_guest_xyz": "O -0.12 0.38 -2.61; O -1.62 -1.69 1.36; O 1.11 -1.89 1.66; O 2.71 -0.52 -0.02; N 0.42 2.63 0.80; O -1.86 1.98 -0.99; O -2.67 -0.45 -1.17; Al 0.01 -2.87 0.69; Al -1.78 0.71 -2.26; Al 0.02 1.78 2.40; O -1.61 1.10 2.31; O 1.39 0.58 2.62; O 1.54 -1.77 -2.20; Al -2.47 -2.07 -0.21; Al 2.59 -0.55 1.86; Al -0.41 3.09 -0.91; N -0.99 -3.00 -0.88; Al 1.43 -0.22 -3.09; Al -2.21 -0.56 2.63; Al 2.05 2.89 0.04; O 1.33 2.93 -1.59; Al 2.71 -2.26 -0.69"}, "highest_top": {"distance_from_the_lowest_site_Å": 2.7, "film's_bonds_changed_since_then": {"broken": {"Al–O": 6, "Al–N": 1}, "made": {"Al–O": 4, "Al–N": 1}}, "neighbours_Å": "O 2.41, O 2.45, O 2.48, O 2.51, Al 2.62, Al 2.65, O 2.75, N 2.83, N 2.93", "guest's_Bader_charge_e": 0.72, "cell's_moment_μB": 0, "film's_strain_energy_eV": 2.52, "atoms_within_3.6_Å_of_the_guest_xyz": "O -0.66 -2.25 -0.52; O 1.31 2.04 0.39; O -1.29 2.12 -0.08; O -2.26 0.09 1.08; Al 1.19 -2.06 -1.11; Al -2.26 -1.39 -0.06; O 1.12 1.62 -1.92; Al 2.41 1.21 -0.81; N 2.64 -0.75 -0.68; Al -1.33 1.80 1.73; N 0.02 0.88 2.80; Al 0.08 2.83 -1.04; Al 1.62 1.55 2.08; O -2.74 -0.77 -1.66"}, "hops": [{"top_eV": 2.4, "neighbours_at_the_top_Å": "O 2.49, O 2.57, O 2.65, O 2.74, Al 2.83, N 2.88, O 2.94, Al 2.99, O 3.02, O 3.11", "next_site_eV": 1.52, "neighbours_there_Å": "O 2.49, O 2.56, O 2.70, O 2.71, O 2.73, N 2.74, Al 2.77, Al 2.85, Al 2.91, Al 2.96, O 3.22, O 3.29", "guest_moves_Å": 1.4, "film's_largest_move_Å": 1.6, "lesser_sites_passed": 1}, {"top_eV": 4.06, "neighbours_at_the_top_Å": "O 2.39, O 2.39, Al 2.56, O 2.57, O 2.57, N 2.65, O 2.67, Al 2.70, O 2.75", "next_site_eV": 1.41, "neighbours_there_Å": "O 2.48, O 2.55, O 2.63, O 2.66, N 2.67, Al 2.87, Al 2.91, O 2.95, O 3.15, O 3.33", "guest_moves_Å": 0.4, "film's_largest_move_Å": 2.3, "lesser_sites_passed": 3}, {"top_eV": 2.59, "neighbours_at_the_top_Å": "O 2.44, O 2.48, O 2.67, Al 2.74, O 2.77, O 2.86, N 2.87, O 2.90, N 3.00", "next_site_eV": 2.13, "neighbours_there_Å": "O 2.43, O 2.50, O 2.63, N 2.68, Al 2.71, Al 2.76, O 2.82, O 2.83, O 2.93", "guest_moves_Å": 1.6, "film's_largest_move_Å": 1.4}, {"top_eV": 4.17, "neighbours_at_the_top_Å": "O 2.41, O 2.45, O 2.48, O 2.51, Al 2.62, Al 2.65, O 2.75, N 2.83, N 2.93", "next_site_eV": 1.29, "neighbours_there_Å": "O 2.43, O 2.55, N 2.57, O 2.68, O 2.73, Al 2.79, O 2.85, N 2.91, O 3.31", "guest_moves_Å": 3.8, "film's_largest_move_Å": 0.8, "lesser_sites_passed": 1}, {"top_eV": 4.16, "neighbours_at_the_top_Å": "O 2.44, O 2.44, O 2.46, N 2.56, O 2.67, O 2.69, Al 2.75, O 3.30", "next_site_eV": 2.81, "neighbours_there_Å": "O 2.47, O 2.63, O 2.67, O 2.69, O 2.70, Al 2.76, Al 2.79, N 2.86, O 2.94, O 3.13, Al 3.15, N 3.19", "guest_moves_Å": 3.7, "film's_largest_move_Å": 2.3, "lesser_sites_passed": 3}, {"top_eV": 3.49, "top_is": "the highest point of a pull or a band, as no saddle converged", "neighbours_at_the_top_Å": "O 2.36, O 2.38, Al 2.53, O 2.58, N 2.62, O 2.70, O 2.77, O 2.91", "next_site_eV": 1.43, "neighbours_there_Å": "O 2.50, O 2.57, O 2.71, N 2.73, O 2.73, O 2.78, Al 2.78, Al 2.88, Al 2.93, Al 2.96, O 3.13, O 3.33", "guest_moves_Å": 3.8, "film's_largest_move_Å": 2.0, "lesser_sites_passed": 2}], "film's_bonds_changed_at_the_end": {"broken": {"Al–O": 6, "Al–N": 1}, "made": {"Al–O": 5, "Al–N": 1}}, "lasting_change_in_the_film_eV": 0.24}}}, "doubts": ["Some of these results are doubtful; see the notes after them."], "notes_on_the_results": {"doubts": ["In cell 1 the guest leaves the film damaged, so a lower way probably exists, which may be a collective one."]}, "run_times": ["further relaxations at one charge, in r²SCAN at the searches' cutoff, in our DFT code, 2 runs (113 atoms): 53 to 62 s each on one H100.", "a stretch of the search for hops, in r²SCAN at the searches' cutoff, in our DFT code, 10 runs (113 atoms): 266 to 1,036 s each on one H100.", "searches for saddles and their ends with a learned potential, and not DFT, 8 runs (113 atoms): 540 to 722 s each on one shared H100.", "saddles from proposed paths, in r²SCAN at the searches' cutoff, in our DFT code, 4 runs (113 atoms): 43 to 114 s each on one H100.", "relaxations of the film with the guest taken out, in r²SCAN at the searches' cutoff, in our DFT code, 4 runs (112 atoms): 117 to 225 s each on 4 vCPUs (AMD EPYC 9755).", "single points in r²SCAN, with the search for lower states, in our DFT code, 10 runs (112 to 113 atoms): 82 to 357 s each on 8 vCPUs (AMD EPYC 9755).", "single points in r²SCAN, then r²SCAN+rVV10, then PBEsol, with the search for lower states, in our DFT code, 5 runs (113 atoms): 47 to 105 s each on 8 vCPUs (AMD EPYC 9755).", "single points in HSE06, then DD-PBE0, with the search for lower states, in our DFT code, 5 runs (113 atoms): 14 to 36 s each on one H100.", "bands that could complete a lower chain, in r²SCAN at the searches' cutoff, in our DFT code (113 atoms): 27 s on one H100."]}